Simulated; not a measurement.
{"formula": "Rb4BeBr6", "space_group": "Cm", "property": "relaxed structure and formation energy", "method": {"name": "r²SCAN+rVV10", "program": "dft"}, "notes": ["The hull is built from a list of measured and predicted phases of these elements, in the same method. Most of those were relaxed by a learned potential and then loosely by DFT, which in a few left the potential's cell as it was.", "A label such as Rb1 counts that element's sites, in the structure's order.", "The formation energy is relative to bcc Rb, hcp Be and solid Br₂.", "Our list of phases has no other structure of this formula, so none was compared.", "The gap of a halide in r²SCAN+rVV10 is typically 25 to 35% too narrow, by our tests."], "caution": "Some of these results are doubtful; see the notes after them.", "values": {"formation_energy_eV_per_atom": -1.749, "energy_above_hull_meV_per_atom": 59, "cohesive_energy_eV_per_atom": 3.21, "band_gap_eV": 4.47, "gap_is_direct": true, "least_direct_gap_eV": 4.47, "density_g_per_cm3": 3.52, "volume_Å3_per_atom": 35.63, "magnetic_order": "none", "dimensions_of_bonding": 3, "is_polar": true, "nearest_neighbours_Å": {"Be–Br": 2.15, "Rb–Br": 3.25}, "neighbours": {"Rb1": "9 Br at 3.30 to 4.13 Å and 1 Be at 4.08 Å", "Rb2": "7 Br at 3.29 to 3.48 Å [distorted RbBr₇ pentagonal bipyramid]", "Rb3": "7 Br at 3.29 to 3.61 Å", "Rb4": "7 Br at 3.25 to 3.72 Å and 1 Be at 3.73 Å", "Be": "4 Br (2 at 2.15, 1 at 2.22 and 1 at 2.24 Å) [BeBr₄ tetrahedron]", "Br1": "5 Rb (2 at 3.29, 1 at 3.30 and 2 at 3.55 Å)", "Br2 and Br3": "1 Be at 2.22 to 2.24 Å and 5 Rb at 3.39 to 3.72 Å", "Br4": "5 Rb at 3.25 to 3.61 Å", "Br5": "1 Be at 2.15 Å and 5 Rb at 3.45 to 4.13 Å"}, "lowest_mixture_of_other_formulas": [{"formula": "Rb3BeBr5", "space_group": "I4/mcm", "share_of_atoms": 0.818, "formation_energy_eV_per_atom": -1.768, "structure_is_from": "Alexandria"}, {"formula": "RbBr", "space_group": "Pm-3m", "share_of_atoms": 0.182, "formation_energy_eV_per_atom": -1.985, "structure_is_from": "the Materials Project"}], "energy_above_that_mixture_meV_per_atom": 59}, "structure": {"cell": {"a": 13.563, "b": 6.953, "c": 9.646, "beta": 120.5}, "sites": [["Rb", "2a", 0, 0, 0], ["Rb", "2a", 0.2182, 0, 0.7801], ["Rb", "2a", 0.4126, 0, 0.5041], ["Rb", "2a", 0.6672, 0, 0.3501], ["Be", "2a", 0.6929, 0, 0.9827], ["Br", "2a", 0.1406, 0, 0.3968], ["Br", "2a", 0.511, 0, 0.9265], ["Br", "2a", 0.6996, 0, 0.7573], ["Br", "2a", 0.9384, 0, 0.6186], ["Br", "4b", 0.2787, 0.2493, 0.1235]], "relaxed_in": "r²SCAN+rVV10", "before_relaxation": {"source": "a calculated one from the Alexandria database", "space_group": "Cm", "cell": {"a": 15.643, "b": 6.998, "c": 9.722, "beta": 120.6}, "sites": [["Rb", "2a", 0, 0, 0], ["Rb", "2a", 0.1996, 0, 0.7315], ["Rb", "2a", 0.4406, 0, 0.5169], ["Rb", "2a", 0.7258, 0, 0.3616], ["Be", "2a", 0.7316, 0, 0.9655], ["Br", "2a", 0.1943, 0, 0.3827], ["Br", "2a", 0.5865, 0, 0.9531], ["Br", "2a", 0.7053, 0, 0.7172], ["Br", "2a", 0.9632, 0, 0.6253], ["Br", "4b", 0.3242, 0.2543, 0.0967]]}}, "notes_on_the_results": {"notes": ["DFT reaches this structure both by itself and after a learned potential has taken the relaxation's first steps. No distortion of lower symmetry was looked for, except any that an order of spins or orbitals brings, so the crystal may be unstable against one.", "The crystal's relaxation moved far from the starting structure.", "The RbBr in the mixture lies 3 meV per atom below its usual form, which is in space group Fm-3m (COD 9009737).", "No moments survive from a start with parallel spins.", "The band gap is direct, at Γ. The valence bands are as high at a point near k = (0, 0.22, 0), to within 0.01 eV. Here k is in the reciprocal axes of the conventional cell."], "on_the_method": {"known_error": "On compounds with a large volume per atom in our tests, it missed measured formation enthalpies by 0.06 eV per atom and volumes by 1.7% on average. Its competing phases and elements may have used any of our builds. Put on one zero, their energies agreed within 0.13 meV per atom in nine of ten, but about one magnetic run in fifty ended in another state."}}, "run_times": {"relaxation_and_ground_state": ["The learned potential PET-MAD, first guess at the structure, which DFT may not use (11 atoms): 12 s on 4 vCPUs (AMD EPYC).", "r²SCAN+rVV10 single point, 2 runs (11 atoms, spin-polarised): 26 s (24 k-points) and 28 s (30 k-points) on 4 vCPUs (Intel Xeon).", "r²SCAN+rVV10 relaxation, 3 runs (11 atoms): from 11 s (108 k-points, 2 steps) to 17 s (30 k-points, 7 steps) on 16 vCPUs, summing to 44 s.", "r²SCAN+rVV10 relaxation (11 atoms, 18 k-points, 2 steps): 17 s on 4 vCPUs (Intel Xeon).", "r²SCAN+rVV10 single point with band energies (11 atoms, 30 k-points, bands at 73 k-points): 14 s on 16 vCPUs (Intel Xeon).", "r²SCAN+rVV10 single point with band energies (11 atoms, 30 k-points, bands at 14 k-points): 22 s on 4 vCPUs (Intel Xeon).", "Together these used 22 vCPU-minutes."]}}